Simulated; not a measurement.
{"formula": "CuAlZrS4", "space_group": "Imma", "property": "a calculation that gave no result", "of": {"calculation": "the electrons' response", "settings": {"functional": "hse06"}}, "method": {"name": "the electrons' response in HSE06, for the crystal as relaxed in r²SCAN", "program": "dft"}, "notes": ["The remaining notes are on the crystal's structure and ground state.", "r²SCAN puts Cu's and Ag's filled d levels too high, so such a compound's gap is typically 0.6 to 1.1 eV too narrow, and can close."], "structure": {"cell": {"a": 7.148, "b": 7.246, "c": 10.286}, "sites": [["Cu", "4e", 0, 0.25, 0.633], ["Al", "4c", 0.25, 0.25, 0.25], ["Zr", "4a", 0, 0, 0], ["S", "8h", 0, 0.0229, 0.2498], ["S", "8i", 0.2497, 0.25, 0.4929]], "relaxed_in": "r²SCAN", "starting_structure": "a calculated one from the Alexandria database"}, "ground_state": {"method": "r²SCAN", "program": "dft", "energy_above_hull_meV_per_atom": 46, "magnetic_order": "none"}, "notes_on_the_results": {"notes": ["The hybrid's run starts from a semilocal one with whole bands filled, and that did not reach self-consistency, as can happen where it has no gap."]}, "run_times": {"this_calculation": ["HSE06 single point (14 atoms, 3×3×3 k-mesh): 12 s on 16 vCPUs (AMD EPYC).", "HSE06 DFPT permittivity and Born charges with their ground state, with its SCF unconverged, 2 runs (14 atoms, 3×3×3 k-mesh): 7 to 19 s each on 16 vCPUs (AMD EPYC).", "Together these used 10 vCPU-minutes."]}}